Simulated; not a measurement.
{"formula": "BaFe12O19", "space_group": "P6_3/mmc", "property": "the optical frequencies, with the atoms that move in each", "method": {"name": "lattice dynamics at Γ, starting from the crystal as relaxed in revPBE", "program": "our DFT code", "in_general": "The harmonic frequencies at the zone centre of the primitive cell are calculated in the ground state's own method and magnetic order, for a metal or an insulator. They leave out the longitudinal shift, anharmonicity and the rest of the zone, so they can't show that a crystal is stable. Against 15 or more crystals' measurements, r²SCAN's and HSE06's highest frequency was typically 2 or 3% off, more if soft. Our DFT code gives the force constants, or VASP the forces on displaced atoms, from which our own scripts take them. The scripts impose the crystal's symmetry and the acoustic sum rule, and find the modes.", "caveats": ["The ground state's runs didn't search the filling of the open d or f shell, so a state of lower energy, perhaps with a gap, may have been missed."]}, "structure": {"cell": {"a": 5.929, "c": 23.522}, "sites": [["Ba", "2c", "1/3", "2/3", 0.25], ["Fe", "2a", 0, 0, 0], ["Fe", "2b", 0, 0, 0.25], ["Fe", "4f", "1/3", "2/3", 0.526], ["Fe", "4f", "1/3", "2/3", 0.6898], ["Fe", "12k", 0.1692, 0.3384, 0.1081], ["O", "4e", 0, 0, 0.1507], ["O", "4f", "1/3", "2/3", 0.0551], ["O", "6h", 0.8183, 0.6366, 0.25], ["O", "12k", 0.1587, 0.3174, 0.5515], ["O", "12k", 0.5001, 0.0002, 0.1501]], "relaxed_in": "revPBE", "starting_structure": "a measured one from the Crystallography Open Database"}, "values": {"lowest_optical_vibration_at_Γ_in_cm⁻¹": null, "highest_vibration_at_Γ_without_the_longitudinal_shift_in_cm⁻¹": null}, "notes_on_the_results": {"notes": ["Optical vibrations: no result. This cell's response would need more memory than we allow."]}, "run_times": {"this_calculation": ["Our DFT code, revPBE DFPT Γ-point phonons with their ground state, out of memory (64 atoms, 243 k-points, spin-polarised): 48 min on 16 vCPUs (Intel Xeon)."]}}